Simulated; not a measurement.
{"formula": "La2TaVN5", "space_group": "P2_1", "property": "magnetic ground state among collinear orders", "method": {"name": "r²SCAN", "program": "dft", "known_error": "On metals of V to Ni other than oxides and halides in our tests, it told rightly whether a magnet has a net moment or is an antiferromagnet in 82 of 96, made strong magnets' net moments 14% too large on average, and gave moments to 13 of 22 that have no magnetic order. Its competing phases and elements may have used any of our builds. Put on one zero, their energies agreed within 0.13 meV per atom in nine of ten, but about one magnetic run in fifty ended in another state."}, "notes": ["The moments are spins alone, and a site's is that within a sphere whose radius is about 0.4 of its atom's shortest bond.", "A label such as V4 counts that element's sites, in the structure's order.", "The values with spin–orbit coupling rest on a further run, with no atom moved and the spins started along c. All the others leave it out.", "The polarisation is averaged over about 0.1 eV.", "Moments that are too large can reverse the polarisation's sign, as they do in iron.", "r²SCAN can give a metal moments that are too large, or that the real one lacks, and can choose the wrong order."], "caution": "Some of these results are doubtful; see the notes after them.", "structure": {"cell": {"a": 8.673, "b": 10.482, "c": 10.981, "beta": 94.35}, "sites": [["La", "2a", 0.0738, 0, 0.3499], ["La", "2a", 0.1065, 0.6298, 0.3343], ["La", "2a", 0.1449, 0.1292, 0.9125], ["La", "2a", 0.1677, 0.4869, 0.9003], ["La", "2a", 0.324, 0.9988, 0.6049], ["La", "2a", 0.3556, 0.6208, 0.5856], ["La", "2a", 0.3916, 0.127, 0.1623], ["La", "2a", 0.4212, 0.494, 0.1431], ["Ta", "2a", 0.001, 0.2932, 0.4198], ["Ta", "2a", 0.2448, 0.2914, 0.6553], ["Ta", "2a", 0.2679, 0.7748, 0.8396], ["Ta", "2a", 0.4824, 0.2889, 0.8921], ["V", "2a", 0.0534, 0.3668, 0.1681], ["V", "2a", 0.1933, 0.8672, 0.0821], ["V", "2a", 0.3246, 0.3616, 0.4053], ["V", "2a", 0.424, 0.8626, 0.346], ["N", "2a", 0.0553, 0.7883, 0.9658], ["N", "2a", 0.0754, 0.3036, 0.757], ["N", "2a", 0.1003, 0.9225, 0.7392], ["N", "2a", 0.1099, 0.1582, 0.5276], ["N", "2a", 0.1219, 0.0141, 0.1251], ["N", "2a", 0.1272, 0.5129, 0.1254], ["N", "2a", 0.1471, 0.6565, 0.7254], ["N", "2a", 0.1507, 0.4227, 0.5097], ["N", "2a", 0.181, 0.8061, 0.4873], ["N", "2a", 0.1828, 0.2817, 0.2817], ["N", "2a", 0.301, 0.7835, 0.2099], ["N", "2a", 0.3233, 0.303, 0.0045], ["N", "2a", 0.3485, 0.9221, 0.991], ["N", "2a", 0.3682, 0.017, 0.3767], ["N", "2a", 0.3691, 0.1555, 0.7831], ["N", "2a", 0.3777, 0.5151, 0.3701], ["N", "2a", 0.3783, 0.6554, 0.9597], ["N", "2a", 0.4036, 0.42, 0.7579], ["N", "2a", 0.4389, 0.802, 0.7386], ["N", "2a", 0.4448, 0.2796, 0.5335]], "relaxed_in": "r²SCAN", "starting_structure": "a calculated one from the Alexandria database"}, "values": {"magnetic_order": "ferrimagnetic", "kind_of_order_is_decided_in_this_method": false, "net_moment_μB_per_formula_unit": 0.0, "site_moments_μB": {"V4": 0.5, "V2": 0.06, "V1": -0.06, "V3": -0.51, "N16": 0.05, "N14": -0.05}, "spin_polarisation_at_fermi_level_percent": 5, "with_spin_orbit": {"sizes_of_spin_moments_μB": {"V": {"from": 0.06, "to": 0.5}}}, "without_it_on_the_same_k_points": {"sizes_of_spin_moments_μB": {"V": {"from": 0.06, "to": 0.5}}}, "list_of_orders": [{"order": "parallel spins", "energy_meV_per_magnetic_atom": 0}, {"order": "spins opposed in none of the V–V pairs at 3.34 Å, half at 5.41 Å and none at 7.30 Å", "energy_meV_per_magnetic_atom": 1.6}, {"order": "spins opposed in none of the V–V pairs at 3.34 Å, all at 5.41 Å and all at 7.30 Å", "energy_meV_per_magnetic_atom": 2.2}, {"order": "spins opposed in none of the V–V pairs at 3.34 Å, all at 5.41 Å and none at 7.30 Å", "energy_meV_per_magnetic_atom": 2.5}]}, "ground_state": {"method": "r²SCAN", "program": "dft", "energy_above_hull_meV_per_atom": 49}, "notes_on_the_results": {"notes": ["Another order lies about as low in the rougher runs, and the net moment is small, so the kind of order isn't decided.", "By their coarse meshes of k-points, the list's energies can be several meV off.", "The crystal's relaxation began in space group Cmc2_1 with 18 atoms in the primitive cell, and didn't keep that symmetry.", "Its opposed V moments are equal, as in an antiferromagnet, and it counts as ferrimagnetic only because no symmetry relates their sites. Spins are opposed in all of the V3–V4 pairs at 3.36 Å.", "This is the lowest state found from 11 collinear starts. The list's distances and energies, per magnetic atom, are from rougher runs with fewer k-points, on the structure relaxed from parallel spins. The order that ends lowest has all at 3.34 Å, all at 5.41 Å and all at 7.30 Å opposed. With the two compared states relaxed and with the full k-points, this state lies 32 meV per magnetic atom below parallel spins. The list leaves out further states, from +4.2 up. The atoms that count as magnetic here are half of the V.", "This order ends lower than any in the list, after a relaxation that shifts atoms by up to 0.18 Å.", "The ground state's bands, in r²SCAN, touch or overlap only slightly, and that functional can close a real gap."]}}